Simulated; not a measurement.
{"formula": "SrPb2O2Br2", "space_group": "C2/m", "property": "relaxed structure and formation energy", "method": {"name": "r²SCAN+rVV10", "program": "dft", "known_error": "On layered crystals in our tests, it missed measured formation enthalpies by 0.08 eV per atom and volumes by 1.9% on average. Its competing phases and elements may have used any of our builds. Put on one zero, their energies agreed within 0.13 meV per atom in nine of ten, but about one magnetic run in fifty ended in another state."}, "notes": ["A learned potential took the relaxation's first steps, and DFT finished it. No distortion of lower symmetry was looked for, except any that an order of spins or orbitals brings, so the crystal may be unstable against one.", "The values with spin–orbit coupling rest on a further run, with no atom moved. All the others leave it out. In our tests on four compounds of Pb, formation energies lay 0.12 eV per atom below measured enthalpies on average without the coupling, and 0.03 below with it.", "The hull is built from a list of measured and predicted phases of these elements, in the same method. Most of those were relaxed by a learned potential and then loosely by DFT, which in a few left the potential's cell as it was.", "Without spin–orbit coupling, which lowers free atoms of Tl, Pb, Bi and Po, the cohesive energy is too high.", "Our list of phases has no other structure of this formula, so none was compared.", "The gap in r²SCAN+rVV10 is typically 20 to 30% too narrow, by our tests.", "With spin–orbit coupling a gap in r²SCAN+rVV10 is usually too narrow, so it needn't be nearer the real one than the gap without."], "values": {"formation_energy_eV_per_atom": -1.769, "energy_above_hull_meV_per_atom": 21, "cohesive_energy_eV_per_atom": 4.17, "band_gap_eV": 2.77, "gap_is_direct": false, "least_direct_gap_eV": 2.82, "density_g_per_cm3": 6.51, "volume_Å3_per_atom": 25.3, "magnetic_order": "none", "formation_energy_with_spin_orbit_eV_per_atom": -1.695, "band_gap_with_spin_orbit_eV": 2.67, "least_direct_gap_with_spin_orbit_eV": 2.69, "dimensions_of_bonding": 2, "is_polar": false, "nearest_neighbours_Å": {"Pb–O": 2.26, "Sr–O": 2.42, "Sr–Br": 3.02}, "neighbours": {"Sr": "2 O at 2.42 Å (180° apart) and 4 Br at 3.02 Å [SrO₂Br₄ octahedron, angles 82 to 98°]", "Pb": "3 O (1 at 2.26 and 2 at 2.37 Å) and 2 Br at 3.56 Å [2 more Br at 3.71 Å]", "O": "3 Pb (1 at 2.26 and 2 at 2.37 Å) and 1 Sr at 2.42 Å", "Br": "2 Sr at 3.02 Å (82° apart) and 2 Pb at 3.56 Å"}, "shortest_distances_of_other_pairs_Å": {"Pb–Pb": 3.59, "Sr–Pb": 3.82, "Sr–Sr": 3.96}, "lowest_mixture_of_other_formulas": [{"formula": "Sr4OBr6", "space_group": "P6_3mc", "share_of_atoms": 0.393, "formation_energy_eV_per_atom": -2.597, "structure_is_from": "the Materials Project"}, {"formula": "Pb13O10Br6", "space_group": "C2/c", "share_of_atoms": 0.345, "formation_energy_eV_per_atom": -1.266, "structure_is_from": "the Materials Project"}, {"formula": "PbO", "space_group": "P4/nmm", "share_of_atoms": 0.262, "formation_energy_eV_per_atom": -1.271, "structure_is_from": "the Materials Project"}], "energy_above_that_mixture_meV_per_atom": 21}, "structure": {"cell": {"a": 13.413, "b": 3.963, "c": 8.385, "beta": 127.38}, "sites": [["Sr", "2a", 0, 0, 0], ["Pb", "4i", 0.1775, 0, 0.7768], ["O", "4i", 0.2039, 0, 0.0699], ["Br", "4i", 0.4237, 0, 0.6727]], "relaxed_in": "r²SCAN+rVV10", "before_relaxation": {"source": "a calculated one from the Alexandria database", "space_group": "C2/m", "cell": {"a": 13.7, "b": 4.041, "c": 8.442, "beta": 123.36}, "sites": [["Sr", "2a", 0, 0, 0], ["Pb", "4i", 0.1903, 0, 0.7886], ["O", "4i", 0.1995, 0, 0.0672], ["Br", "4i", 0.4414, 0, 0.6888]]}}, "notes_on_the_results": {"notes": ["Through its 2 O and 4 Br, Sr shares faces with 2 Pb, edges with 2 Sr, and corners with 8 Pb. Through its 3 O and 2 Br, Pb shares a face with 1 Sr, edges with 4 Pb, and corners with 4 Sr.", "The strongest bonds, judged by their lengths, form layers, and the shortest contact between those is Pb–Br at 3.71 Å.", "The formation energy is relative to fcc Sr (ferromagnetic in r²SCAN+rVV10, unlike the real metal; the moments lower that metal by about 8 meV per Sr atom), fcc Pb, O₂ molecules and solid Br₂.", "No moments survive from a start with parallel spins.", "The band gap is indirect, from Γ to a point near k = (0.95, 0, −0.31). The least direct gap lies at a point near k = (0.93, 0, −0.29). Here k is in the reciprocal axes of the conventional cell."]}, "run_times": {"relaxation_and_ground_state": ["The learned potential PET-MAD, first guess at the structure, which DFT may not use (7 atoms): 12 s on 4 vCPUs (Intel Xeon).", "r²SCAN+rVV10 single point, 2 runs (7 atoms): 7 s (40 k-points) and 14 s (48 k-points, spin-polarised) on 4 vCPUs (Intel Xeon).", "r²SCAN+rVV10 relaxation, 2 runs (7 atoms): 10 s (60 k-points, 2 steps) and 22 s (48 k-points, 9 steps) on 4 vCPUs (Intel Xeon).", "r²SCAN+rVV10 relaxation (7 atoms, 240 k-points, 2 steps): 9 s on 16 vCPUs (Intel Xeon).", "r²SCAN+rVV10 single point with band energies, 3 runs (7 atoms, 60 k-points): from 10 s (bands at 27 k-points) to 19 s (bands at 106 k-points) on 4 vCPUs (Intel Xeon), summing to 39 s.", "r²SCAN+rVV10+SOC single point with band energies, 2 runs (7 atoms, 40 k-points): 12 s (bands at 12 k-points) and 12 s (with a search for the band edges over many further k-points) on 16 vCPUs (Intel Xeon).", "Together these used 16 vCPU-minutes."]}}